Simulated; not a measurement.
{"material": "amorphous Sn₄₀Zn₂₈In₂₇Ge₅ oxide", "family": "amorphous oxide semiconductors", "design": {"base": "Sn", "second": "In", "second_percent": 27, "third": "Zn", "third_percent": 28, "fourth": "Ge", "fourth_percent": 5}, "nominal_atomic_percent": {"Ge": 1.93, "In": 10.44, "O": 61.32, "Sn": 15.47, "Zn": 10.83}, "method": "One cell of this glass, which learned potentials quenched from the melt and DFT then relaxed. One cell's values scatter about the glass's. Springs kept the hot anions from pairing. So fast a quench leaves more disorder than a real glass has, and the composition may really crystallise or unmix. VASP then calculated the cells in r²SCAN+rVV10 at one k-point, without spin. A cell counts as relaxed if no force is over 0.15 eV/Å. A learned potential proposes how the ions follow a strain or a field, and directions in which it slides are pinned. That can leave one cell's modulus a fifth too high. The moduli are Voigt's averages, an upper bound. Neighbours are counted within 1.32 times the cation's usual distance to its three nearest anions, and their means are over the cations. The mean bond length averages each kind of bond's median. The formation energy is from the elements' crystals and molecules, whose runs had their own cutoff and k-meshes, with no correction. The electrons' responses are plain r²SCAN's. The spectrum is of independent electrons on a finer mesh, with the empty bands raised by HSE06's shift. Tauc's line is fitted where α is 30,000 to 200,000 per cm, and no gap is given where it ends well below the cells' lowest transitions. The index is at 633 nm, from ε∞ in a finite field, with that spectrum's dispersion.", "check_against_measurements": {"summary": "Against measurements on dense films and bulk glasses of oxides and oxynitrides, this method's mean error, and its root-mean-square error in a change, were: density 1% low and 5% (45 cases); Young's modulus 18% low and 21% (29 cases); index 1% high and 3% (34 cases); dielectric constant κ 3% low and 37% (76 cases); Tauc gap 13% low and 23% (31 cases, and 1 with no value). Over amorphous materials of all sorts, they were 1% high and 2% for 50 bond lengths, and 1% high and 13% for 53 coordination numbers. No formation energy or thermal conductivity was compared.", "properties": {"density": {"bar": "met", "least_change_taken_as_resolved": "12%"}, "Young's modulus": {"bar": "missed, with an error in a change of 21% (23% among films), against a bar of 11% and 64% for predicting no change", "least_change_taken_as_resolved": "26%"}, "refractive index": {"bar": "missed, with an error in a change of 4.1% among films, against a bar of 3.5% and 19% for predicting no change", "least_change_taken_as_resolved": "7%"}, "dielectric constant κ": {"bar": "missed, with an error in a change of 37% (45% among films), against a bar of 15% and 90% for predicting no change", "least_change_taken_as_resolved": "57%"}, "mean bond length": {"bar": "missed, with an error in a change of 2.7% among films, against a bar of 2% and 22% for predicting no change", "least_change_taken_as_resolved": "4%"}, "mean coordination number": {"bar": "missed, with an error in a change of 13% (15% among films), against a bar of 10% and 69% for predicting no change", "least_change_taken_as_resolved": "17%"}}}, "atoms_in_the_cell": {"Ge": 1, "In": 12, "O": 63, "Sn": 16, "Zn": 11}, "density_g_per_cm3": 6.582, "youngs_modulus_gpa": 120.462, "mean_coordination": 5.475, "mean_bond_length_angstrom": 2.08, "formation_energy_ev_per_atom": -1.738, "bulk_modulus_gpa": 115.094, "shear_modulus_gpa": 45.438, "failures": [], "structure_from_the_learned_potential": {"cubic_cell_side_angstrom": 10.879, "positions_angstrom": {"Ge": [[4.66, 2.872, 8.843]], "In": [[8.955, 7.888, 1.486], [5.293, 5.193, 0.636], [2.476, 3.728, 0.195], [2.834, 0.323, 2.215], [1.228, 8.575, 2.42], [10.692, 2.605, 1.668], [7.012, 5.607, 8.393], [7.178, 10.473, 4.331], [5.922, 1.726, 0.949], [7.6, 3.108, 3.442], [8.291, 4.761, 0.327], [3.756, 8.761, 4.733]], "O": [[0.323, 8.181, 9.7], [7.994, 9.739, 6.243], [0.803, 4.692, 3.664], [5.28, 6.862, 7.899], [1.512, 2.194, 4.402], [9.194, 5.724, 7.906], [5.24, 6.806, 2.165], [3.711, 9.247, 2.603], [5.065, 1.467, 9.984], [6.678, 3.628, 1.457], [6.869, 1.585, 4.911], [9.486, 6.514, 10.748], [6.298, 8.687, 3.655], [7.386, 8.933, 0.776], [5.406, 1.926, 7.47], [3.572, 4.493, 1.899], [3.905, 4.392, 7.475], [7.648, 7.745, 8.482], [6.872, 6.136, 10.572], [6.655, 4.416, 6.695], [2.949, 8.031, 8.921], [5.84, 3.995, 9.506], [10.445, 6.746, 4.926], [3.603, 5.425, 10.286], [9.141, 3.903, 4.659], [8.114, 1.463, 7.824], [9.176, 3.715, 9.684], [7.476, 7.228, 5.694], [4.425, 2.808, 4.942], [4.889, 8.948, 0.02], [2.919, 2.755, 9.319], [1.422, 10.477, 8.756], [2.2, 7.235, 0.989], [0.616, 4.427, 0.625], [2.164, 6.834, 6.845], [3.453, 0.214, 4.39], [10.764, 1.351, 10.862], [9.562, 10.592, 9.11], [7.734, 1.17, 10.687], [0.014, 2.417, 8.216], [1.862, 2.298, 1.801], [6.511, 0.06, 2.233], [8.173, 6.479, 2.891], [9.061, 9.295, 3.813], [9.13, 1.41, 2.645], [10.733, 6.965, 2.131], [1.878, 9.985, 0.72], [1.178, 5.554, 9.124], [4.866, 6.894, 5.217], [0.688, 4.427, 6.414], [2.087, 9.371, 5.992], [3.191, 4.921, 4.56], [9.237, 4.083, 2.039], [2.768, 1.139, 6.785], [6.177, 4.696, 4.053], [5.974, 9.774, 8.513], [5.299, 9.914, 5.802], [10.498, 0.567, 5.644], [4.276, 1.826, 2.264], [1.076, 10.432, 3.399], [10.037, 9.689, 1.171], [2.252, 7.365, 3.899], [10.369, 8.588, 7.143]], "Sn": [[0.222, 10.203, 10.387], [3.382, 6.126, 8.407], [1.497, 5.885, 5.213], [10.645, 4.43, 8.206], [0.617, 6.369, 0.065], [9.863, 5.456, 3.427], [6.355, 8.51, 7.05], [6.441, 6.68, 3.932], [3.067, 3.157, 3.408], [9.232, 8.213, 5.53], [1.446, 8.66, 7.771], [4.902, 4.696, 5.709], [5.592, 9.007, 1.823], [9.31, 1.729, 9.46], [1.605, 0.36, 5.324], [4.576, 1.038, 5.869]], "Zn": [[6.548, 0.618, 8.94], [10.076, 0.097, 3.689], [7.264, 2.633, 6.61], [1.754, 1.502, 8.376], [10.879, 3.148, 5.108], [9.521, 7.496, 8.781], [3.062, 8.664, 10.706], [9.391, 10.826, 7.165], [8.363, 10.845, 1.217], [6.509, 8.457, 9.921], [3.289, 6.348, 2.546]]}}, "structure_relaxed_by_dft": {"cubic_cell_side_angstrom": 10.86, "positions_angstrom": {"Ge": [[4.641, 2.892, 8.804]], "In": [[8.937, 7.867, 1.497], [5.278, 5.196, 0.631], [2.475, 3.71, 0.204], [2.841, 0.319, 2.209], [1.199, 8.564, 2.416], [10.671, 2.603, 1.681], [7.011, 5.605, 8.378], [7.179, 10.443, 4.32], [5.909, 1.723, 0.927], [7.568, 3.084, 3.431], [8.27, 4.754, 0.331], [3.73, 8.731, 4.735]], "O": [[0.331, 8.168, 9.688], [7.987, 9.724, 6.228], [0.797, 4.663, 3.644], [5.267, 6.842, 7.872], [1.521, 2.197, 4.397], [9.183, 5.723, 7.875], [5.226, 6.799, 2.157], [3.707, 9.216, 2.607], [5.039, 1.482, 9.95], [6.659, 3.626, 1.455], [6.823, 1.562, 4.914], [9.464, 6.503, 10.73], [6.324, 8.662, 3.636], [7.384, 8.928, 0.781], [5.414, 1.938, 7.449], [3.566, 4.492, 1.896], [3.907, 4.369, 7.469], [7.642, 7.742, 8.455], [6.859, 6.151, 10.553], [6.646, 4.422, 6.684], [2.962, 8.029, 8.898], [5.827, 4.006, 9.494], [10.413, 6.711, 4.929], [3.584, 5.422, 10.27], [9.102, 3.863, 4.665], [8.108, 1.459, 7.8], [9.14, 3.713, 9.655], [7.452, 7.213, 5.685], [4.418, 2.81, 4.927], [4.886, 8.952, 0.019], [2.898, 2.766, 9.293], [1.428, 10.461, 8.74], [2.188, 7.228, 0.995], [0.606, 4.408, 0.611], [2.163, 6.819, 6.826], [3.471, 0.216, 4.37], [10.727, 1.349, 10.858], [9.547, 10.566, 9.102], [7.717, 1.169, 10.673], [0.012, 2.406, 8.205], [1.854, 2.281, 1.795], [6.495, 0.068, 2.24], [8.154, 6.451, 2.891], [9.075, 9.265, 3.807], [9.095, 1.408, 2.654], [10.708, 6.931, 2.138], [1.883, 9.973, 0.721], [1.176, 5.55, 9.1], [4.85, 6.878, 5.203], [0.68, 4.402, 6.4], [2.081, 9.366, 5.989], [3.18, 4.914, 4.553], [9.217, 4.069, 2.037], [2.806, 1.135, 6.771], [6.166, 4.678, 4.043], [5.944, 9.764, 8.491], [5.293, 9.88, 5.781], [10.494, 0.624, 5.639], [4.273, 1.834, 2.244], [1.079, 10.416, 3.405], [10.04, 9.659, 1.184], [2.218, 7.358, 3.9], [10.36, 8.586, 7.123]], "Sn": [[0.23, 10.193, 10.376], [3.373, 6.117, 8.392], [1.483, 5.86, 5.199], [10.624, 4.418, 8.19], [0.614, 6.352, 0.069], [9.835, 5.422, 3.435], [6.337, 8.498, 7.036], [6.422, 6.66, 3.919], [3.059, 3.157, 3.399], [9.212, 8.184, 5.528], [1.447, 8.646, 7.761], [4.892, 4.687, 5.696], [5.584, 8.998, 1.822], [9.285, 1.724, 9.443], [1.629, 0.375, 5.313], [4.616, 1.039, 5.834]], "Zn": [[6.513, 0.632, 8.892], [10.068, 0.104, 3.688], [7.276, 2.648, 6.595], [1.764, 1.496, 8.349], [10.828, 3.075, 5.14], [9.507, 7.491, 8.779], [3.063, 8.646, 10.691], [9.39, 10.798, 7.149], [8.35, 10.819, 1.219], [6.513, 8.453, 9.907], [3.271, 6.347, 2.547]]}}, "run_times": ["melt and quench on the learned potential PET-MAD-S 1.6 (with VASP's single points, to correct its pressure), 6 runs (96 to 103 atoms): 3,935 to 5,253 s each on 16 vCPUs (AMD EPYC, Intel Xeon).", "r²SCAN+rVV10 relaxation in VASP, 6 runs (96 to 103 atoms): 958 to 3,575 s each on 16 vCPUs (AMD EPYC).", "r²SCAN response to a field in VASP, 4 runs (96 to 98 atoms): 2,338 to 6,251 s each on 16 vCPUs (AMD EPYC).", "r²SCAN+rVV10 force constants in VASP, 4 runs (96 to 98 atoms): 1,594 to 3,185 s each on 16 vCPUs (AMD EPYC, Intel Xeon).", "r²SCAN+rVV10 elastic constants in VASP, 6 runs (96 to 103 atoms): 2,483 to 4,345 s each on 16 vCPUs (AMD EPYC, Intel Xeon).", "HSE06 levels in VASP, 4 runs (96 to 98 atoms): 270 to 418 s each on 16 vCPUs (AMD EPYC).", "r²SCAN optical spectrum in VASP, 4 runs (96 to 98 atoms): 1,168 to 3,173 s each on 16 vCPUs (AMD EPYC, Intel Xeon)."]}